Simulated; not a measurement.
{"formula": "RuZnSi4", "space_group": "I4/mcm", "property": "electric field gradients and quadrupole couplings", "method": {"name": "r²SCAN", "program": "dft", "known_error": "In our tests on 74 crystals, 83 quadrupole couplings of various elements lay typically 10% from the measured ones, and within 25% four times in five, though small ones can be far off."}, "notes": ["The gradients are for atoms at rest. Vzz is the tensor's principal value of largest size. A coupling is the size of eQVzz/h, for the isotope's tabulated quadrupole moment Q (Stone, IAEA, INDC(NDS)-0833, 2021)."], "caution": "Some of these results are doubtful; see the notes after them.", "values": {"sites": {"Ru": {"Vzz_1e21_V_per_m2": 1.08, "asymmetry": 0.0, "isotope": "101Ru", "quadrupole_coupling_size_MHz": 12.0, "highest_NQR_line_MHz": 3.6}, "Zn": {"Vzz_1e21_V_per_m2": -9.39, "asymmetry": 0.0, "Vzz_axis": "along c (towards a neighbouring Ru)", "isotope": "67Zn", "quadrupole_coupling_size_MHz": 27.7, "highest_NQR_line_MHz": 8.31}, "Si": {"Vzz_1e21_V_per_m2": 1.97, "asymmetry": 0.05}}}, "structure": {"cell": {"a": 5.959, "c": 9.765}, "sites": [["Ru", "4a", 0, 0, 0.25], ["Zn", "4c", 0, 0, 0], ["Si", "16l", 0.1429, 0.6429, 0.139]], "relaxed_in": "r²SCAN", "starting_structure": "a calculated one from the Alexandria database"}, "ground_state": {"method": "r²SCAN", "program": "dft", "energy_above_hull_meV_per_atom": 135, "magnetic_order": "none"}, "notes_on_the_results": {"notes": ["At Ru and Si, a coarser mesh of k-points may change the gradient by up to a quarter, or by 0.04 × 10²¹ V/m² where it is small."]}, "run_times": {"this_property": ["r²SCAN single point with electric field gradients (12 atoms, 1,152 k-points): 7 s on 16 vCPUs (Intel Xeon).", "r²SCAN single point with electric field gradients (12 atoms, 600 k-points): 21 s on 4 vCPUs (Intel Xeon).", "Together these used 3.3 vCPU-minutes."]}}